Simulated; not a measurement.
{"formula": "Fe6Ni5Rh", "space_group": "Cmmm", "property": "magnetic ground state among collinear orders", "method": {"name": "r²SCAN", "program": "dft", "known_error": "On metals of V to Ni other than oxides and halides in our tests, it told rightly whether a magnet has a net moment or is an antiferromagnet in 82 of 96, made strong magnets' net moments 14% too large on average, and gave moments to 13 of 22 that have no magnetic order. Its competing phases and elements may have used any of our builds. Put on one zero, their energies agreed within 0.13 meV per atom in nine of ten, but about one magnetic run in fifty ended in another state."}, "notes": ["The moments are spins alone, and a site's is that within a sphere whose radius is about 0.4 of its atom's shortest bond.", "A label such as Fe1 counts that element's sites, in the structure's order.", "Moments that are too large can reverse the polarisation's sign, as they do in iron.", "r²SCAN puts the magnetic metals Cr, Fe and Co too low in energy beside many of their compounds, so one that has been made can seem unstable, most of all where that element is among its competing phases.", "In our tests r²SCAN made most magnetic metals' net moments too large, a few by over half. A weak moment can be several times too large, and even a large one may not be real."], "caution": "Some of these results are doubtful; see the notes after them.", "structure": {"cell": {"a": 3.611, "b": 10.838, "c": 7.071}, "sites": [["Fe", "4k", 0, 0, 0.243], ["Fe", "8n", 0, 0.3309, 0.2465], ["Ni", "2b", 0.5, 0, 0], ["Ni", "4i", 0, 0.1667, 0], ["Ni", "4j", 0, 0.1708, 0.5], ["Rh", "2c", 0.5, 0, 0.5]], "relaxed_in": "r²SCAN", "starting_structure": "a calculated one from the Alexandria database"}, "values": {"magnetic_order": "ferromagnetic", "kind_of_order_is_decided_in_this_method": true, "net_moment_μB_per_formula_unit": 21.5, "magnetisation_T": 1.81, "site_moments_μB": {"Fe1": 3.04, "Fe2": 2.98, "Ni1": 0.81, "Ni2": 0.81, "Ni3": 0.75, "Rh": 0.66}, "spin_polarisation_at_fermi_level_percent": -57, "list_of_orders": [{"order": "parallel spins", "energy_meV_per_magnetic_atom": 0}, {"order": "spins opposed in none of the Fe2–Fe2 pairs at 2.52 Å, none of the Fe1–Fe1 pairs at 3.44 Å and all of the Fe2–Fe2 pairs at 3.58 Å", "energy_meV_per_magnetic_atom": 38}, {"order": "spins opposed in none of the Fe2–Fe2 pairs at 2.52 Å, all of the Fe1–Fe1 pairs at 3.44 Å and none of the Fe2–Fe2 pairs at 3.58 Å", "energy_meV_per_magnetic_atom": 70}, {"order": "spins opposed in all of the Fe2–Fe2 pairs at 2.52 Å, none of the Fe1–Fe1 pairs at 3.44 Å and none of the Fe2–Fe2 pairs at 3.58 Å", "energy_meV_per_magnetic_atom": 117}]}, "ground_state": {"method": "r²SCAN", "program": "dft", "energy_above_hull_meV_per_atom": 35}, "notes_on_the_results": {"notes": ["By their coarse meshes of k-points, the list's energies can be several meV off.", "The polarisation is averaged over about 0.1 eV, and is negative since it favours the minority spin.", "This is the lowest state found from 26 collinear starts. The list's distances and energies, per Fe or Ni atom, are from rougher runs with fewer k-points, on the structure relaxed from parallel spins. With the two compared states relaxed and with the full k-points, the best other state lies 35 meV per Fe or Ni atom higher. The best other state turns over less often than the simplest orders do, as with two layers up and two down, or unevenly, as with one spin in four. Against parallel spins, the lowest of the simplest lies at +119 meV per Fe or Ni atom with the full k-points. The list leaves out further states, from +120 up."]}}